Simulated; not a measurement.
{"formula": "PbB4O7", "space_group": "Pmn2_1", "property": "Bader charges", "method": {"name": "r²SCAN, with Bader's analysis of the density", "program": "our DFT code", "known_error": "In our tests on over 100 crystals, our DFT code's and VASP's mean charges of an element differed by 0.01 e in the median, and by about 0.3 e at most, in perchlorates, where our DFT code's match a calculation with all the electrons."}, "notes": ["A Bader charge is not an oxidation state: in a salt it's usually smaller, and in an alloy it also counts how the atoms share the space.", "Our own script averages the atoms' charges, and gives any maximum of the density on a bond between two like atoms of a non-metal or metalloid to those atoms.", "The values leave out spin–orbit coupling.", "The remaining notes are on the crystal's structure and ground state.", "The gap in r²SCAN is typically 20 to 30% too narrow, by our tests.", "With spin–orbit coupling a gap in r²SCAN is usually too narrow, so it needn't be nearer the real one than the gap without."], "values": {"mean_charges_e": {"Pb": 1.53, "B": 2.44, "O": -1.61}, "mean_basin_volumes_Å3": {"Pb": 18.9, "B": 1.2, "O": 11.3}}, "structure": {"cell": {"a": 10.858, "b": 4.46, "c": 4.249}, "sites": [["Pb", "2a", 0, 0.1962, 0], ["B", "4b", 0.1221, 0.6741, 0.4926], ["B", "4b", 0.2485, 0.8233, 0.9653], ["O", "2a", 0, 0.7641, 0.3852], ["O", "4b", 0.1367, 0.7304, 0.8245], ["O", "4b", 0.1446, 0.3609, 0.419], ["O", "4b", 0.2194, 0.872, 0.3197]], "relaxed_in": "r²SCAN", "starting_structure": "a measured one from the Crystallography Open Database"}, "ground_state": {"method": "r²SCAN", "program": "our DFT code", "energy_above_hull_meV_per_atom": 0, "magnetic_order": "none"}, "run_times": {"this_property": ["Our DFT code, r²SCAN single point with Bader charges (24 atoms, 196 k-points): 1.7 min on 4 vCPUs (AMD EPYC)."]}}